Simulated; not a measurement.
{"formula": "VNi5Zn2", "space_group": "I4/mmm", "property": "Bader charges", "method": {"name": "r²SCAN, with Bader's analysis of the density", "program": "our DFT code", "known_error": "In our tests on over 100 crystals, our DFT code's and VASP's mean charges of an element differed by 0.01 e in the median, and by about 0.3 e at most, in perchlorates, where our DFT code's match a calculation with all the electrons."}, "notes": ["A Bader charge is not an oxidation state: in a salt it's usually smaller, and in an alloy it also counts how the atoms share the space.", "Our own script averages the atoms' charges, and gives any maximum of the density on a bond between two like atoms of a non-metal or metalloid to those atoms.", "Electrons between the atoms, as in an electride, count as an atom's unless the density has a maximum there."], "structure": {"cell": {"a": 3.601, "c": 13.844}, "sites": [["V", "2a", 0, 0, 0], ["Ni", "2b", 0, 0, 0.5], ["Ni", "8g", 0, 0.5, 0.1208], ["Zn", "4e", 0, 0, 0.2528]], "relaxed_in": "r²SCAN", "starting_structure": "a calculated one from the Alexandria database"}, "values": {"mean_charges_e": {"V": 1.16, "Ni": -0.31, "Zn": 0.2}, "mean_basin_volumes_Å3": {"V": 9.1, "Ni": 11.6, "Zn": 11.2}}, "ground_state": {"method": "r²SCAN", "program": "our DFT code", "energy_above_hull_meV_per_atom": 4, "magnetic_order": "none"}, "run_times": {"this_property": ["Our DFT code, r²SCAN single point with Bader charges (8 atoms, 1,125 k-points): 27 s on 4 vCPUs (AMD EPYC)."]}}